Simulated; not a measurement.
{"formula": "Pb2Nb2O3(SeO3)4", "space_group": "C2/c", "property": "an insulator's quasiparticle gap, with spin–orbit coupling", "method": {"name": "G₀W₀ with spin–orbit coupling, starting from the crystal as relaxed in r²SCAN", "program": "dft", "run_in": "G₀W₀ with spin–orbit coupling", "as_run": ["G₀W₀ from r²SCAN, by the DFT code, on the structure that r²SCAN relaxed in the DFT code, with the screening's full dependence on frequency and without phonons. Each band edge is then moved as spin–orbit coupling moves it in r²SCAN."], "by_quantity": ["band gap, least direct gap: G₀W₀ from r²SCAN, plus r²SCAN's shift by spin–orbit coupling"], "in_general": "One step of many-body perturbation theory corrects the band edges, usually r²SCAN's. With elements beyond Ni, each then moves as spin–orbit coupling moves it in r²SCAN. Excitons and phonons are left out. On 23 heavy-atom crystals it missed measured gaps by 0.2 eV on average and 0.9 at worst, mostly too wide. Beyond those, CsF's was 0.8 too narrow. Copper's filled d levels make gaps about 1 eV too narrow, probably partly because our basis is incomplete. The DFT code calculates the quasiparticle levels, and r²SCAN's with and without the coupling. Our own scripts extrapolate the first in plane waves and k-points, interpolate them onto the crystal's denser bands, and add the coupling's effect.", "caveats": ["No parameter was fitted to measurement, but r²SCAN is G₀W₀'s usual start here because it came nearest to measured gaps in tests, which may have included this crystal."]}, "notes": ["G₀W₀ from r²SCAN, by the DFT code, on the structure that r²SCAN relaxed in the DFT code, with the screening's full dependence on frequency and without phonons. Each band edge is then moved as spin–orbit coupling moves it in r²SCAN."], "values": {"band_gap_by_G₀W₀_plus_r²SCAN's_shift_by_spin–orbit_coupling_in_eV": 4.59, "least_direct_gap_by_G₀W₀_plus_r²SCAN's_shift_by_spin–orbit_coupling_in_eV": 4.62, "excess_of_the_least_direct_gap_over_the_band_gap_by_G₀W₀_plus_r²SCAN's_shift_by_spin–orbit_coupling_in_eV": 0.03}, "structure": {"cell": {"a": 26.686, "b": 7.062, "c": 7.706, "beta": 94.37}, "sites": [["Pb", "8f", 0.2033, 0.1111, 0.3125], ["Nb", "8f", 0.071, 0.492, 0.2385], ["Se", "8f", 0.0797, 0.0754, 0.5147], ["Se", "8f", 0.1888, 0.3911, 0.9384], ["O", "4e", 0, 0.4974, 0.25], ["O", "8f", 0.0747, 0.2286, 0.6891], ["O", "8f", 0.0754, 0.2236, 0.3363], ["O", "8f", 0.0753, 0.4259, 0.0149], ["O", "8f", 0.1407, 0.0221, 0.5307], ["O", "8f", 0.1485, 0.4957, 0.2866], ["O", "8f", 0.217, 0.2343, 0.813], ["O", "8f", 0.2339, 0.4373, 0.4515]], "relaxed_in": "r²SCAN", "starting_structure": "a measured one from the Crystallography Open Database"}, "notes_on_the_results": {"notes": ["Band gap in G₀W₀, with spin–orbit coupling: 4.59 eV, indirect, from a point near k = (0.47, 0.42, −0.15) to Γ. The least direct gap is 4.62 eV, at a point near k = (0.13, 0.37, −0.08). Other k-points, in another valley or along a flat band, lie so near an edge in energy that whether the gap is direct is too close to tell. Taken at face value, the conduction band is 0.02 eV higher at a point near k = (0.13, 0.37, −0.08) than at Γ. Here k is in the reciprocal axes of the conventional cell. Without the coupling the band gap is 4.62 eV. The steps and the error that follow are of that gap.", "In r²SCAN, G₀W₀'s two edge states lie 3.06 eV apart. With bare exact exchange in place of r²SCAN's exchange and correlation they would lie 12.1 eV apart, so screening takes back 7.4 eV. The quasiparticles' weights Z are 0.78 at the top and 0.78 at the bottom.", "Convergence: 9 k-points, with the screening and the empty bands cut off at 100 eV, give an unconverged 4.43 eV. Extrapolating the mesh, from 4 and 9 points, changes that by 0.00 eV. Extrapolating the basis, by runs with harder PAW files and cutoffs of up to 260 eV on a coarser mesh, and by a remainder that is fitted to higher cutoffs in small cells, changes it by +0.19 eV. The numerical error is about ±0.06 eV, mostly from the basis."], "on_the_method": {"caveats": ["The numerical error is about ±0.06 eV, mostly from the basis."], "uncertainty_of_the_calculation": {"band gap": "0.06 eV"}}}, "run_times": {"this_calculation": ["G₀W₀@r²SCAN quasiparticle energies with their ground state, 3 runs (46 atoms): from 32 s (1 k-point, 1,993 bands, 105 eV screening cutoff) to 78 s (1 k-point, 3,709 bands, 165 eV screening cutoff) on 16 vCPUs, summing to 2.5 min.", "G₀W₀@r²SCAN quasiparticle energies with their ground state, 2 runs (46 atoms): 52 s (9 k-points, 1,852 bands, 100 eV screening cutoff) and 2.4 min (1 k-point, 7,117 bands, 260 eV screening cutoff) on 60 vCPUs (AMD EPYC).", "G₀W₀@r²SCAN quasiparticle energies with their ground state (46 atoms, 1 k-point, 1,852 bands, 100 eV screening cutoff): 33 s on 4 vCPUs (AMD EPYC).", "r²SCAN single point with band energies, 2 runs (46 atoms, 15 k-points): 9 s (bands at 3 k-points) and 19 s (bands at 4 k-points) on 16 vCPUs.", "r²SCAN+SOC single point with band energies (46 atoms, 15 k-points, with a search for the band edges over many further k-points): 64 s on 16 vCPUs (Intel Xeon).", "Together these used 4.4 vCPU-hours."]}}